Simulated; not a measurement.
{"formula": "Ta3Nb2Mo", "space_group": "P2_1/m", "property": "electric field gradients and quadrupole couplings", "method": {"name": "r²SCAN", "program": "dft", "known_error": "In our tests on 74 crystals, 83 quadrupole couplings of various elements lay typically 10% from the measured ones, and within 25% four times in five, though small ones can be far off."}, "notes": ["The gradients are for atoms at rest. Vzz is the tensor's principal value of largest size. A coupling is the size of eQVzz/h, for the isotope's tabulated quadrupole moment Q (Stone, IAEA, INDC(NDS)-0833, 2021). A site's number counts its element's sites in the structure's order.", "Spin–orbit coupling is left out, which can move the gradients at and beside Ta. In our tests it moved some heavy elements' by next to nothing, and Bi's in Bi₂Se₃ by over half."], "caution": "Some of these results are doubtful; see the notes after them.", "structure": {"cell": {"a": 5.648, "b": 4.612, "c": 8.094, "beta": 90.07}, "sites": [["Ta", "2e", 0.0007, 0.25, 0.263], ["Ta", "2e", 0.4972, 0.25, 0.2444], ["Ta", "2e", 0.6738, 0.25, 0.5773], ["Nb", "2e", 0.3243, 0.25, 0.9101], ["Nb", "2e", 0.8246, 0.25, 0.92], ["Mo", "2e", 0.1715, 0.25, 0.5839]], "relaxed_in": "r²SCAN", "starting_structure": "a calculated one from the Alexandria database"}, "values": {"sites": {"Ta1": {"Vzz_1e21_V_per_m2": -0.87, "asymmetry": 0.53, "isotope": "181Ta", "quadrupole_coupling_size_MHz": 67.0, "highest_NQR_line_MHz": 13.9}, "Ta2": {"Vzz_1e21_V_per_m2": -2.67, "asymmetry": 0.05, "isotope": "181Ta", "quadrupole_coupling_size_MHz": 204, "highest_NQR_line_MHz": 43.8}, "Ta3": {"Vzz_1e21_V_per_m2": 2.73, "asymmetry": 0.14, "isotope": "181Ta", "quadrupole_coupling_size_MHz": 210, "highest_NQR_line_MHz": 44.8}, "Nb1": {"Vzz_1e21_V_per_m2": -2.57, "asymmetry": 0.96, "Vzz_axis": "along its bonds to Mo and Ta", "isotope": "93Nb", "quadrupole_coupling_size_MHz": 19.9, "highest_NQR_line_MHz": 3.05}, "Nb2": {"Vzz_1e21_V_per_m2": -2.67, "asymmetry": 0.77, "Vzz_axis": "towards a neighbouring Ta", "isotope": "93Nb", "quadrupole_coupling_size_MHz": 20.7, "highest_NQR_line_MHz": 3.27}, "Mo": {"Vzz_1e21_V_per_m2": 1.34, "asymmetry": 0.99, "isotope": "95Mo", "quadrupole_coupling_size_MHz": 0.711, "highest_NQR_line_MHz": 0.188}}}, "ground_state": {"method": "r²SCAN", "program": "dft", "energy_above_hull_meV_per_atom": 18, "magnetic_order": "none"}, "notes_on_the_results": {"notes": ["By Löwdin's projections, Nb1's d orbitals hold 4.45 electrons, and dxy + dx²−y² − (dxz + dyz)/2 − dz² is +0.04, with z along the axis of Vzz; Nb2's d orbitals hold 4.37 electrons, and dxy + dx²−y² − (dxz + dyz)/2 − dz² is +0.03, with z along the axis of Vzz. These counts move charge from anions to cations, so they compare only between sites with like neighbours, and to about 0.03 electron. A positive imbalance makes Vzz more positive, but uneven p orbitals, which aren't counted, often outweigh it.", "At Ta1, Ta2, Ta3 and Mo, a coarser mesh of k-points may change the gradient by up to a quarter, or by 0.04 × 10²¹ V/m² where it is small.", "Where the asymmetry is near 1, Vzz's sign and axis say little."]}, "run_times": {"this_property": ["r²SCAN single point with electric field gradients, 2 runs (12 atoms): 15 s (432 k-points) and 23 s (864 k-points) on 16 vCPUs (AMD EPYC).", "r²SCAN single point (12 atoms, 432 k-points): 21 s on 16 vCPUs (AMD EPYC).", "Together these used 16 vCPU-minutes."]}}